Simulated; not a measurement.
{"formula": "Sn3WO6", "space_group": "C2/c", "property": "vacancy", "of": {"defect": "W vacancy", "charge": 0}, "method": {"name": "r²SCAN+rVV10 supercell, relaxed in a fixed cell", "program": "dft", "known_error": "In 25 pure metals the vacancy's energy was 0.3 eV from the measured one on average and up to 1.1 eV off, and five vacancies other than O's in compounds with a gap were 0.2 to 1.1 eV too low; no alloy or metallic compound was checked, and of magnetic compounds only two oxides, whose O vacancies were 0.3 and 0.9 eV too high."}, "notes": ["Only the neutral defect was calculated, though in a crystal with a gap a charged one may cost less.", "The values leave out spin–orbit coupling.", "The remaining notes are on the crystal's structure and ground state.", "The gap in r²SCAN+rVV10 is typically 20 to 30% too narrow, by our tests."], "values": {"formation_energy_with_its_atom_put_in_its_element_eV": null, "element_as": null, "change_of_net_moment_muB": null}, "structure": {"cell": {"a": 12.684, "b": 8.04, "c": 13.693, "beta": 111.49}, "sites": [["Sn", "8f", 0.0733, 0.1262, 0.1171], ["Sn", "8f", 0.1624, 0.4364, 0.3721], ["Sn", "8f", 0.1668, 0.1494, 0.8844], ["W", "8f", 0.0792, 0.3689, 0.5913], ["O", "8f", 0.0441, 0.1453, 0.5432], ["O", "8f", 0.0455, 0.4004, 0.0796], ["O", "8f", 0.0634, 0.3568, 0.8799], ["O", "8f", 0.1707, 0.3417, 0.722], ["O", "8f", 0.1869, 0.3926, 0.5307], ["O", "8f", 0.2101, 0.1407, 0.0596]], "relaxed_in": "r²SCAN+rVV10", "starting_structure": "a calculated one from the Materials Project"}, "ground_state": {"method": "r²SCAN+rVV10", "program": "dft", "energy_above_hull_meV_per_atom": 35, "magnetic_order": "none"}, "notes_on_the_results": {"notes": ["Its energy isn't settled. Of the 86 atoms over 5.0 Å away, it moves 7 by more than the 0.5 Å that is allowed. The largest such move is O's 1.00 Å, so the supercell may be too small for it, or the crystal unstable. In a supercell of 120 atoms that repeats every 12.7 Å, the calculation gave 7.64 eV for the vacancy, against bcc W (space group Im-3m). A lone vacancy's energy in this crystal may be very different, so nothing here counts as a value. A learned potential (PET-OMat) gave DFT its first guess. Ten further starting structures for DFT had a new bond or two between the vacancy's anions, or one anion moved into the empty site. Those gave no clearly lower form."]}, "run_times": {"this_property": ["The learned potential PET-OMat, relaxations of a supercell with a vacancy (119 atoms, 1 defect position): 8.3 min on 16 vCPUs (AMD EPYC).", "r²SCAN+rVV10 relaxation in a fixed cell, 16 runs (5 k-points): from 2.7 min (119 atoms, 14 steps) to 15 min (119 atoms, spin-polarised, 22 steps) on 16 vCPUs (Intel Xeon), summing to 1.7 h.", "r²SCAN+rVV10 single point, 30 runs: from 9 s (40 atoms, 15 k-points) to 5.2 min (119 atoms, 5 k-points, spin-polarised) on 16 vCPUs, summing to 56 min.", "Together these used 44 vCPU-hours.", "Its runs, timed or not, include those on the perfect crystal, but not any shared ones behind its element's energy."]}}